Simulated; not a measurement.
{"formula": "CsNbB2O6", "space_group": "Pmn2_1", "property": "Bader charges", "method": {"name": "r²SCAN, with Bader's analysis of the density", "program": "our DFT code", "known_error": "In our tests on over 100 crystals, our DFT code's and VASP's mean charges of an element differed by 0.01 e in the median, and by about 0.3 e at most, in perchlorates, where our DFT code's match a calculation with all the electrons."}, "notes": ["Sites are numbered by element in the order of the structure's list, and are given only where an element's atoms differ by 0.05 e or more.", "A Bader charge is not an oxidation state: in a salt it's usually smaller, and in an alloy it also counts how the atoms share the space.", "Our own script averages the atoms' charges, and gives any maximum of the density on a bond between two like atoms of a non-metal or metalloid to those atoms.", "The remaining notes are on the crystal's structure and ground state.", "In a wide-gap oxide of Ti, V, Nb, Ta, Mo or W, the gap in r²SCAN is typically 0 to 15% below the measured edge of absorption, by our tests."], "values": {"mean_charges_e": {"Cs": 0.91, "Nb": 2.93, "B": 2.42, "O": -1.45}, "charges_of_unlike_sites_e": {"O1": -1.65, "O2": -1.12, "O3": -1.49, "O4": -1.47}, "mean_basin_volumes_Å3": {"Cs": 34.7, "Nb": 9.1, "B": 1.8, "O": 16.8}}, "structure": {"cell": {"a": 7.579, "b": 3.996, "c": 9.766}, "sites": [["Cs", "2a", 0, 0.0305, 0], ["Nb", "2a", 0, 0.3859, 0.3897], ["B", "4b", 0.1632, 0.5111, 0.678], ["O", "2a", 0, 0.5346, 0.7439], ["O", "2a", 0, 0.937, 0.3889], ["O", "4b", 0.1765, 0.4408, 0.5429], ["O", "4b", 0.191, 0.4346, 0.2551]], "relaxed_in": "r²SCAN", "starting_structure": "a measured one from the Crystallography Open Database"}, "ground_state": {"method": "r²SCAN", "program": "our DFT code", "energy_above_hull_meV_per_atom": 0, "magnetic_order": "none"}, "run_times": {"this_property": ["Our DFT code, r²SCAN single point with Bader charges (20 atoms, 126 k-points): 39 s on 4 vCPUs (AMD EPYC)."]}}